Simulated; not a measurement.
{"formula": "MgVP4O12", "space_group": "C2/c", "property": "dielectric response", "method": {"name": "r²SCAN+U (U = 1 eV on V) finite displacements for the vibrations and the Born charges, by forces and Berry phases, and HSE06 perturbation theory for the electronic permittivity, at 0 K, in its magnetic order", "program": "dft", "known_error": "In our tests of this method on magnetic insulators in which HSE06 gave a value, most of them with a U, the electronic permittivity was typically 5% from the measured one (12 crystals, whose mean errors reached 10%), and the static one typically 7% (15, many measured at room temperature, whose mean errors reached 21%)."}, "notes": ["Perturbation theory here doesn't take r²SCAN with spin, so the electronic permittivity is HSE06's, on the same structure.", "The indices and the reflectance, at normal incidence, hold well below the gap and above the vibrations, and the polarisability is by Clausius and Mossotti's relation. A single permittivity is a mean over directions, and the single index and the reflectance follow from the mean electronic permittivity. The principal indices are listed lowest first, and the birefringence is their spread.", "Tensors have x along a and y in the plane of a and b, and a Born tensor is that of the atom at its site's listed position, with a row for each direction of the field. An element's sites are numbered in the structure's order.", "The listed frequencies are harmonic, at Γ and transverse, with each degenerate set given once. Stability away from Γ wasn't calculated.", "The remaining notes are on the crystal's structure and ground state.", "In our tests on oxides, the gap in r²SCAN with a U missed measured ones by 0.5 eV on average, and was about as often too wide as too narrow.", "r²SCAN+U can choose the wrong magnetic order, or give one to a crystal that really has none."], "caution": "The crystal's structure or ground state is in some doubt; see the notes after the results.", "structure": {"cell": {"a": 11.82, "b": 8.289, "c": 10.165, "beta": 119.17}, "sites": [["Mg", "4e", 0, 0.5489, 0.25], ["V", "4c", 0.25, 0.25, 0], ["P", "8f", 0.01, 0.2397, 0.479], ["P", "8f", 0.1967, 0.0105, 0.6933], ["O", "8f", 0.0279, 0.379, 0.4021], ["O", "8f", 0.0443, 0.2641, 0.9152], ["O", "8f", 0.0757, 0.1067, 0.1439], ["O", "8f", 0.1454, 0.1483, 0.5671], ["O", "8f", 0.1995, 0.423, 0.8236], ["O", "8f", 0.2309, 0.0759, 0.8424]], "relaxed_in": "r²SCAN+U (U = 1 eV on V)", "starting_structure": "a calculated one from the Materials Project"}, "values": {"static_permittivity": 5.12, "electronic_permittivity": 2.54, "ionic_permittivity": 2.58, "refractive_index": 1.59, "principal_refractive_indices": [1.584, 1.598, 1.602], "birefringence": 0.018, "reflectance_below_the_gap": 0.052, "electronic_polarisability_Å3_per_formula_unit": 17.6, "static_permittivity_tensor": [[5.07, 0, 0.55], [0, 5.31, 0], [0.55, 0, 4.98]], "electronic_permittivity_tensor": [[2.51, 0, 0.01], [0, 2.57, 0], [0.01, 0, 2.55]], "born_charges_e": [{"site": "Mg", "mean": 2.4, "tensor": [[2.38, 0, -0.11], [0, 2.42, 0], [0.05, 0, 2.42]]}, {"site": "V", "mean": 2.07, "tensor": [[2.04, -0.03, -0.2], [-0.11, 1.93, 0.03], [-0.26, 0.3, 2.24]]}, {"site": "P1", "mean": 3.56, "tensor": [[3.5, 0.23, 0.14], [-0.34, 3.81, 0.13], [0.35, -0.21, 3.37]]}, {"site": "P2", "mean": 3.62, "tensor": [[3.38, -0.61, 0.41], [-0.02, 3.74, 0.32], [0.24, 0.31, 3.75]]}, {"site": "O1", "mean": -1.46, "tensor": [[-1.21, -0.39, 0.28], [-0.3, -1.81, 0.49], [0.17, 0.48, -1.36]]}, {"site": "O2", "mean": -1.54, "tensor": [[-2.02, -0.05, 0.23], [-0.34, -1.18, 0.34], [0.24, 0.17, -1.41]]}, {"site": "O3", "mean": -1.7, "tensor": [[-1.51, 0.69, -0.54], [0.77, -2.05, 0.85], [-0.58, 0.84, -1.53]]}, {"site": "O4", "mean": -1.67, "tensor": [[-1.4, 0.63, -0.62], [0.49, -1.83, 0.81], [-0.57, 0.86, -1.78]]}, {"site": "O5", "mean": -1.58, "tensor": [[-1.95, -0.6, 0.12], [-0.45, -1.48, 0.43], [-0.04, 0.31, -1.32]]}, {"site": "O6", "mean": -1.47, "tensor": [[-0.99, 0.22, 0.14], [0.23, -1.36, -0.69], [0.29, -0.72, -2.05]]}], "infrared_active_frequencies_cm-1": [102, 106, 129, 148, 151, 163, 196, 197, 203, 225, 226, 247, 251, 262, 269, 291, 305, 311, 316, 321, 335, 343, 353, 360, 381, 386, 424, 424, 459, 467, 497, 501, 518, 530, 553, 566, 582, 582, 701, 702, 732, 735, 998, 1011, 1020, 1034, 1091, 1102, 1114, 1115, 1287, 1290, 1299, 1336], "permittivity_that_each_adds": [0.04, 0.0, 0.0, 0.01, 0.02, 0.02, 0.05, 0.0, 0.01, 0.01, 0.04, 0.01, 0.02, 0.05, 0.01, 0.27, 0.26, 0.06, 0.04, 0.07, 0.05, 0.09, 0.01, 0.13, 0.05, 0.08, 0.01, 0.02, 0.01, 0.0, 0.14, 0.18, 0.08, 0.0, 0.09, 0.0, 0.03, 0.0, 0.02, 0.0, 0.02, 0.03, 0.17, 0.04, 0.02, 0.11, 0.06, 0.0, 0.0, 0.0, 0.01, 0.02, 0.07, 0.03], "other_optical_frequencies_cm-1": [83, 98, 100, 101, 134, 170, 186, 193, 200, 203, 221, 230, 256, 256, 288, 301, 309, 325, 332, 342, 359, 392, 397, 414, 414, 438, 448, 451, 456, 507, 543, 565, 574, 588, 593, 661, 674, 785, 810, 913, 913, 1053, 1059, 1067, 1080, 1141, 1155, 1290, 1297, 1323, 1346], "highest_polar_longitudinal_frequency_cm-1": 1379}, "ground_state": {"method": "r²SCAN+U", "program": "dft", "energy_above_hull_meV_per_atom": 8, "magnetic_order": "ferromagnetic", "kind_of_order_is_decided_in_this_method": false}, "notes_on_the_results": {"notes": ["Of the 2.58 that the ions add to the mean permittivity, 0.27 comes from the vibration at 291 cm⁻¹ (kinetic energy 61% Mg and 29% O) and 0.26 from that at 305 cm⁻¹ (42% Mg, 31% O and 25% V). The polar vibrations' mean frequency, weighted by what each adds and taken over inverse squares, is 377 cm⁻¹. That leaves out those under 196 cm⁻¹, which together add only 0.09.", "The lowest optical vibration's kinetic energy is 86% O and 14% P, and the highest one's 60% O and 40% P.", "The structure's symmetry forbids piezoelectricity.", "For comparison, the crystal was relaxed again and calculated wholly in PBEsol, with a U of 2.4 eV on V. Its volume there is 0.6% larger. Its gap on the k-mesh is then 2.57 eV. That gives a mean electronic permittivity of 2.75 and a static one of 5.48, with the lowest vibration at 78 cm⁻¹. That relaxation, and any run in PBEsol with phonons or Berry phases, count in this record's times, but not in its values.", "The remaining notes are on the crystal's structure and ground state.", "The magnetic order is undecided, since the lowest states are too close to rank with confidence."]}, "run_times": {"this_property": ["r²SCAN+U finite-difference Γ-point phonons with their ground state (36 atoms, 45 k-points, spin-polarised): 16 min on 16 vCPUs (AMD EPYC).", "r²SCAN+U single point with Berry-phase polarisation, 55 runs (36 atoms, 4×4×4 k-mesh, spin-polarised): 21 s to 2.5 min each on 16 vCPUs, summing to 66 min.", "HSE06 single point (36 atoms, 15 k-points, spin-polarised): 46 s on 16 vCPUs (Intel Xeon).", "HSE06 DFPT permittivity and Born charges with their ground state (36 atoms, 15 k-points, further k-points of its own for the field's response, spin-polarised): 14 min on 32 vCPUs (Intel Xeon).", "PBEsol+U single point, 2 runs (36 atoms, spin-polarised): 8 s (30 k-points) and 36 s (100 k-points) on 16 vCPUs.", "PBEsol+U relaxation (36 atoms, 30 k-points, spin-polarised, 7 steps): 13 s on 16 vCPUs (AMD EPYC).", "PBEsol+U single point with band energies, 2 runs (36 atoms, 100 k-points, spin-polarised): 44 s (bands at 20 k-points) and 58 s (bands at 43 k-points) on 16 vCPUs.", "PBEsol+U DFPT Γ-point phonons, permittivity and Born charges with their ground state (36 atoms, 45 k-points, further k-points of its own for the field's response, spin-polarised): 6.4 min on 16 vCPUs (Intel Xeon).", "Together these used 32 vCPU-hours."]}}